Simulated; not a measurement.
{"property": "adsorption energy", "adsorbate": "Si2Cl6", "adsorbate_name": "hexachlorodisilane", "adsorbate_formula": "Cl6Si2", "surface": "bare cubic TaN(100), distorted", "definition": "The energy of the slab with one adsorbate, less those of the relaxed clean slab and the free adsorbate, so that a negative one means binding. It has no zero-point, thermal or spin–orbit term.", "method": "Plane-wave PAW DFT, with a dipole correction and Gaussian smearing of 0.2 eV, extrapolated to none. r²SCAN+rVV10 relaxed the slabs at a cutoff of 570 eV with a Γ-centred 3×3 mesh. rev-vdW-DF2 and vdW-DF2 each relaxed the lowest structure and its references again, with no search of its own (so a looser form may be lower in it) and with the slab scaled to its own lattice, at 510 eV (570 for vdW-DF2). The free adsorbate is in a box, at Γ with 0.01 eV of smearing. The DFT code's cutoffs are the middle of a smooth edge, and its single points have its search for lower electronic states. The slab's runs have no spin.", "slab": "The slab was cut from the bulk crystal, with 3 atomic layers. The lowest is held at the bulk's places. The best arrangements from annealing with the learned potential PET-MAD-S were at most 0.01 eV lower in DFT. Its cell has 48 Ta and 48 N, and one adsorbate on one side, which is 0.65 per nm².", "search": "The learned potential PET-MAD with D3 and another learned potential proposed poses from 240 starts and 48 further moves. DFT took a few steps in 10 trials, and went on to relax 2. The search was for the whole molecule, and didn't look for its reactions, whose products may lie much lower. Starts were put in contact, so a barrier may lie between the gas and a structure here.", "known_errors": "Against 5 measured energies of small molecules on RuO₂, IrO₂ and TiN, r²SCAN+rVV10 failed our check. It missed them by 0.47 eV on average (41% of their mean), mostly binding too strongly. The other methods' errors in the energies were 31% in rev-vdW-DF2, 17% in vdW-DF2 and 36% in RPBE. None of those adsorbates had Cl or Si. Against the RPA on its own structures, on Cu, Ru, Mo and TiN, r²SCAN+rVV10 bound molecules more strongly by 0.42 eV on average (44%, in 38 cases), and atoms and radicals by 0.45 eV (12%, in 17). rev-vdW-DF2 did so by 21% and 13%. In 70 random cases, two searches that were at least as thorough as this one differed by over 0.05 eV in five (by up to 1.2 eV, or about 50%), and in a sixth only one of them found a minimum with the molecule whole. So a lower structure is missed in a few per cent or more. In 25 cases, 1.3 to 2 times the area moved the energy by 0.02 eV on average (1%), and 0.19 at most. On ten metallic faces two more held layers moved CO's and O's energies by 0.06 eV on average (2%), and by 0.13 at most. ", "notes": ["Real cubic TaN has vacancies. This perfect, thin slab distorts, which lifts one top N in four and lowers the energy by about 0.17 eV for each top Ta. That pattern is this cell's, not a measured one, and an adsorbate can change it.", "The energies here count from a higher, metastable form."], "doubts": ["Some of these results are doubtful; see the notes after them."], "adsorption_energy_eV": {"r²SCAN+rVV10": -5.07, "rev-vdW-DF2": -4.73, "vdW-DF2": null}, "why_null": {"vdW-DF2": "It didn't keep this form in that functional. It is split into Cl3Si (bonded to the surface's Ta), ClSi (bonded to the surface's N and Ta) and 2 × Cl (bonded to the surface's Ta). Within the adsorbate 1 Si–Si and 2 Si–Cl bonds opened."}, "agreement": "The 2 functionals agree on the sign. They span 0.34 eV, or 7% of r²SCAN+rVV10's value.", "in_r²SCAN+rVV10": {"geometry": {"about": "A bond here is a distance within 0.4 Å of the sum of two covalent radii, or 0.3 Å with H.", "binding": "5 of its Cl are each bonded to 1 Ta of the surface; 1 of its Si is bonded to 1 N of the surface; 1 of its Si is bonded to 1 Ta of the surface.", "bonds_to_the_surface": {"adsorbate Cl (which had bonds to 1 Si) to surface Ta (which had 5 N among its neighbours)": {"ang": [2.5, 2.5, 2.52, 2.6, 2.62], "bond_index_ICOBI": [0.52, 0.51, 0.51, 0.39, 0.37]}, "adsorbate Si (which had bonds to 3 Cl and 1 Si) to surface N (which had bonds to 5 Ta)": {"ang": [1.78], "bond_index_ICOBI": [0.78]}, "adsorbate Si (which had bonds to 3 Cl and 1 Si) to surface Ta (which had 5 N among its neighbours)": {"ang": [2.82], "bond_index_ICOBI": [0.38]}}, "height_of_its_lowest_Cl_over_the_outermost_N_ang": 1.9, "its_most_changed_bonds_free_and_adsorbed_ang": {"Si–Cl": [[2.034, 2.522], [2.033, 2.509], [2.034, 2.505], [2.033, 2.275]], "Si–Si": [[2.327, 2.736]]}, "largest_move_in_the_slab_but_for_H_ang": {"N": 0.3}, "shortest_distance_to_its_periodic_images_ang": 6.35}, "parts_of_the_energy_eV": {"straining_the_slab": 0.88, "straining_the_adsorbate": 6.97, "between_its_periodic_images_without_the_slab": -0.01, "joining_the_two_in_those_shapes": -12.91}, "rVV10's_term_within_the_whole_eV": -1.01, "bader_charges_e": {"net_on_the_adsorbate's_atoms": -1.2, "at_its_closest_bonds_before_and_after": {"adsorbate Cl (which had bonds to 1 Si)": [-0.76, -0.67], "surface N (which had bonds to 5 Ta)": [-1.67, -1.92], "adsorbate Si (which had bonds to 3 Cl and 1 Si)": [2.27, 1.46], "surface Ta (which had 5 N among its neighbours)": [1.82, 1.93]}}, "dipole_of_the_free_adsorbate_debye": 0.0, "work_function_clean_and_covered_eV": [3.35, 4.22], "d_band_centre_of_the_clean_site_from_the_fermi_level_eV": {"Ta": 0.56}, "other_relaxed_structures": [{"binding": "It is split into 2 × Cl2Si (bonded to the surface's N and Ta) and 2 × Cl (bonded to the surface's Ta). Within the adsorbate 1 Si–Si and 2 Si–Cl bonds opened.", "energy_from_the_same_zero_eV": -4.42}], "structure": {"about": "In Å, from the slab's nearest atom, with z along the outward normal.", "cell_ang": [[12.409, 0.0, 0.0], [0.0, 12.409, 0.0], [0.0, 0.0, 26.0]], "adsorbate": ["Si 2.01 2.02 1.80", "Cl -1.68 -1.70 1.66", "Si 0.07 0.09 1.78", "Cl -1.79 1.76 1.59", "Cl 1.83 -1.70 1.60", "Cl 4.26 1.74 1.63", "Cl 1.76 4.27 1.65", "Cl 2.06 2.05 3.87"], "nearest_atoms_of_the_slab": ["N 0.00 0.00 0.00", "Ta 1.44 -1.49 -0.85", "Ta -1.48 1.44 -0.87", "Ta -1.46 -1.48 -0.84", "Ta 4.71 1.62 -0.92", "Ta 1.44 4.71 -0.92", "Ta 1.42 1.42 -0.89", "N 3.06 3.09 -0.95", "N -3.11 3.09 -0.94", "N 3.10 -3.15 -0.91", "N 0.00 3.08 -0.77", "N 6.28 3.09 -0.54", "N -3.10 -3.14 -0.90", "N 3.10 -0.03 -0.91", "N 0.02 -3.17 -0.74", "N -3.18 -0.05 -0.85", "N -0.07 6.20 -0.39", "N 3.10 6.19 -0.85", "N 6.14 -0.05 -0.64", "Ta 4.74 4.55 -1.00", "Ta 4.75 -1.69 -0.98"]}}, "as_the_other_functionals_relaxed_it": {"rev-vdW-DF2": {"lattice_longer_by_percent": 0.4, "binding": "5 of its Cl are each bonded to 1 Ta of the surface; 1 of its Si is bonded to 1 Ta of the surface; 1 of its Si is bonded to 1 N of the surface.", "bond_from_its_Cl_to_Ta_ang": 2.5}}, "orbital_levels_from_the_vacuum_eV": {"about": "An empty level within 1.2 eV of the vacuum is left out.", "r²SCAN+rVV10": {"free_adsorbate": {"highest_filled": -7.79, "lowest_empty": -1.72}}}, "notes_on_the_results": {"doubts": ["It counts as whole, but has 3 Si–Cl bonds stretched by over 18%, and so has gone part of the way to a reaction."]}, "runs_below": "They are those on the slab with its adsorbate, and any that ran out of memory. The references' had like inputs, and are left out with their warnings. The first steps were stopped after six on purpose, which the DFT code can call a failure.", "run_times": ["run in the DFT code that needed more memory, 12 runs: 126 to 310 s each on 8 vCPUs (AMD EPYC).", "relaxations with a learned potential, and not DFT (104 atoms): 29 s on one shared H100.", "search for poses with the learned potential PET-MAD-S 1.6.0 and D3 (104 atoms): 1,239 s on 16 vCPUs (AMD EPYC).", "r²SCAN+rVV10 first steps from several poses in the DFT code, 3 runs (104 atoms): 1,204 to 2,262 s each on 16 vCPUs (AMD EPYC).", "r²SCAN+rVV10 relaxation, 2 runs (104 atoms): 702 to 968 s each on 16 vCPUs (AMD EPYC, Intel Xeon).", "r²SCAN+rVV10 single point, 2 runs (104 atoms): 633 to 1,043 s each on 16 vCPUs (AMD EPYC).", "rev-vdW-DF2 relaxation (104 atoms): 627 s on 16 vCPUs (AMD EPYC).", "rev-vdW-DF2 single point (104 atoms): 138 s on 16 vCPUs (Intel Xeon).", "vdW-DF2 relaxation (104 atoms): 784 s on 16 vCPUs (AMD EPYC).", "vdW-DF2 single point (104 atoms): 146 s on 16 vCPUs (AMD EPYC)."]}